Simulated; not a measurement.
{"formula": "C2H6O6P2Pu", "space_group": "P2_1/c", "property": "effective masses", "method": {"name": "r²SCAN+rVV10 without spin–orbit coupling or phonons, as the bare bands' conductivity masses, averaged over each edge's carriers at 300 K", "program": "The DFT code and BoltzTraP2 26.3.1"}, "notes": ["The layers lie in the bc plane.", "A carrier's mass is the harmonic mean over directions.", "The distance to the next band is the least at one k-point, among the states within 0.1 eV of the edge.", "A density-of-states mass is that of one band with both spins which would hold as many carriers.", "The moments are held in their order, which a real crystal may have lost at 300 K. Another order, even of nearly the same energy, can halve or double a heavy mass.", "Values are capped at 50 mₑ. A heavier mass is only rough, and the interpolation's noise can make it far too light.", "In reality an actinide's 5f bands are much changed by spin–orbit coupling and by correlation, which are left out, so the figures for any edge that is made of them are only a rough guide.", "Coordinates of k are in the reciprocal axes of the conventional cell.", "The remaining notes are on the crystal's structure and ground state.", "A partly filled 5f shell has several states in r²SCAN, and a calculation can end in one that is up to 0.1 eV per atom above the lowest, with another gap and another ranking of the magnetic orders.", "r²SCAN puts the filled 5f levels of plutonium too high and the empty ones too low, so the real gap may be much wider than r²SCAN's.", "r²SCAN+rVV10 can choose the wrong magnetic order, or give one to a crystal that really has none."], "caution": "Some of these results are doubtful; see the notes after them.", "values": {"electron_mass_mₑ": "over 50", "electron_masses_by_direction_mₑ": {"along c": 33, "along b": "over 50", "normal to the bc plane": "over 50"}, "electron_mass_within_layers_mₑ": "over 50", "electron_density_of_states_mass_mₑ": 17, "effective_density_of_conduction_states_at_300_K_per_cm3": 1.7e+21, "conduction_bottom_at": "zone-boundary point k = (0.5, 0, 0)", "distance_to_the_next_conduction_band_of_its_spin_eV": 0.0, "distance_to_the_conduction_bottom_of_the_other_spin_eV": 0.97, "hole_mass_mₑ": 12, "hole_masses_by_direction_mₑ": {"along b": 8.1, "along c": 8.2, "normal to the bc plane": "over 50"}, "hole_mass_within_layers_mₑ": 8.2, "hole_density_of_states_mass_mₑ": 7.7, "effective_density_of_valence_states_at_300_K_per_cm3": 5.3e+20, "valence_top_at": "Γ", "distance_to_the_next_valence_band_of_its_spin_eV": 0.0, "distance_to_the_valence_top_of_the_other_spin_eV": 1.03}, "structure": {"cell": {"a": 7.982, "b": 10.552, "c": 9.356, "beta": 93.16}, "sites": [["Pu", "4e", 0.0887, 0.0994, 0.2712], ["H", "4e", 0.3467, 0.682, 0.9437], ["H", "4e", 0.3629, 0.0436, 0.8436], ["H", "4e", 0.367, 0.5741, 0.2083], ["H", "4e", 0.4498, 0.7583, 0.6029], ["H", "4e", 0.4452, 0.6668, 0.4449], ["H", "4e", 0.4897, 0.5547, 0.7914], ["C", "4e", 0.3734, 0.7327, 0.5071], ["C", "4e", 0.3832, 0.0265, 0.7308], ["P", "4e", 0.1795, 0.6628, 0.5522], ["P", "4e", 0.2323, 0.1155, 0.6258], ["O", "4e", 0.0562, 0.0647, 0.6523], ["O", "4e", 0.0737, 0.7344, 0.1195], ["O", "4e", 0.0923, 0.612, 0.414], ["O", "4e", 0.2208, 0.5539, 0.6571], ["O", "4e", 0.2487, 0.2545, 0.6742], ["O", "4e", 0.2669, 0.1015, 0.4667]], "relaxed_in": "r²SCAN+rVV10", "starting_structure": "a measured one from the Crystallography Open Database"}, "ground_state": {"method": "r²SCAN+rVV10", "program": "dft", "energy_above_hull_meV_per_atom": 35, "magnetic_order": "ferromagnetic", "kind_of_order_is_decided_in_this_method": false}, "notes_on_the_results": {"notes": ["The conduction band comes within 0.02 eV of its bottom at a point near k = (0.25, 0, −0.11) too.", "Electrons, whose edge lies at the zone-boundary point k = (0.5, 0, 0): 32.7 mₑ along c, 180 along b and 1000 normal to the bc plane, with a harmonic mean of 81. Within the layers the mass runs from 32.7 mₑ along c to 180 along b, with a harmonic mean of 55, or 39.6 with the heavier counted as 50. Their band comes within 0.02 eV of that edge at a point near k = (0.25, 0, −0.11), where the gap counts as direct. Their density-of-states mass, that of one band with both spins which would hold as many carriers as all their valleys do, is 16.9 mₑ. At the edge's own wavevector, the next band of its spin lies 0.02 eV higher. Among the states within 0.1 eV of the edge, that vertical distance falls to zero. The other spin's edge lies about 0.97 eV higher.", "The valence band comes within 0.02 eV of its top at a point near k = (0.25, 0, −0.11) too.", "Holes, whose edge lies at Γ: 8.11 mₑ along b, 8.20 along c and over 870 normal to the bc plane, with a harmonic mean of 12.2. Within the layers the mass runs from 8.11 mₑ along b to 8.20 along c, with a harmonic mean of 8.15. Their band comes within 0.02 eV of that edge at a point near k = (0.25, 0, −0.11), where the gap counts as direct. Their density-of-states mass, that of one band with both spins which would hold as many carriers as all their valleys do, is 7.67 mₑ. At the edge's own wavevector, the next band of its spin lies 0.07 eV lower. Among the states within 0.1 eV of the edge, that vertical distance falls to zero. The other spin's edge lies about 1.03 eV lower.", "HSE06 puts the conduction bottom at Γ, so the electrons' masses may differ from these.", "The gap of these bands, 1.39 eV, is well under HSE06's, 3.21, so their edges may be other states than the real ones, or have other shapes.", "The remaining notes are on the crystal's structure and ground state.", "The ground state's moments on plutonium are the spins alone, without the orbital moments that spin–orbit coupling brings. The real moments on plutonium, and their order, may be quite different, or they may vanish.", "The magnetic order is undecided, since the lowest states are too close to rank with confidence."], "on_the_method": {"known_error": "We have no test on magnets or on bands as narrow as its electrons' and holes', whose masses depend strongly on the functional, and whose real carriers often hop as small polarons."}}, "run_times": {"this_property": ["r²SCAN+rVV10 single point with band energies, 8 runs (68 atoms, 48 k-points, spin-polarised): from 5.3 min (bands at 107 k-points) to 10 min (bands at 160 k-points) on 16 vCPUs, summing to 62 min.", "BoltzTraP2, band interpolation and Boltzmann transport (68 atoms, 20 bands, 278 irreducible k-points): 5 s on 4 vCPUs (AMD EPYC).", "Together these used 17 vCPU-hours."]}}